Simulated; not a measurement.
{"formula": "MoCrCo", "space_group": "Imma", "property": "orbital make-up of the electronic states", "method": {"name": "r²SCAN, with Löwdin's projections of the states", "program": "our DFT code", "known_error": "In our tests on 61 crystals, our DFT code and VASP agreed within 0.05 eV on a centre and 1 point on a share nine times in ten, but another choice of orbitals often changes a share by 10 to 60% of itself, and typically moves a centre by 0.1 eV, or by 0.3 for an early metal's d and 0.7 for a metal's p."}, "notes": ["Our DFT code projects the states on free atoms' orbitals, made orthogonal by Löwdin's method, and our own script averages over energy, so counts and shares are approximate.", "A shell's centre is the mean energy of the middle 80% of its filled states, over all its element's atoms, and its marks are the means around their 10% and 90% points. Its count includes its share of the bonds, so a formally empty shell has one too.", "Energies are from the Fermi level, and states are counted down to −12 eV, or −17 for Mo 4d and Cr 3d. A shell may have gaps between its marks, so its centre is a mean and needn't be a level. Weight in a distant band can pull a mark far out, and the centre too.", "Densities of states are of both spins, and are converged to about 5%, except beside narrow peaks and in dips. Those at the Fermi level are averaged over about 0.1 eV, so beside a steep edge they take in its tail.", "The rest of the states lies in shells that aren't named, such as most elements' outer s, or in no orbital, as between the atoms. Most metals' empty p shells aren't projected on, so their neighbours' counts and shares take in part of that weight.", "The remaining notes are on the crystal's structure and ground state.", "r²SCAN puts the magnetic metals Cr, Fe and Co too low in energy beside many of their compounds, so one that has been made can seem unstable, most of all where that element is among its competing phases.", "r²SCAN can give a metal moments that are too large, or that the real one lacks, and can choose the wrong order."], "caution": "The crystal's structure or ground state is in some doubt; see the notes after the results.", "values": {"filled_shells": {"Mo 4d": {"electrons_per_atom": 5.3, "centre_eV": -2.56, "lower_mark_eV": -4.8, "upper_mark_eV": -0.6}, "Cr 3d": {"electrons_per_atom": 5.2, "centre_eV": -2.37, "lower_mark_eV": -4.6, "upper_mark_eV": -0.6}, "Co 3d": {"electrons_per_atom": 7.7, "centre_eV": -2.75, "lower_mark_eV": -4.5, "upper_mark_eV": -0.8}}, "states_at_the_fermi_level_per_eV_per_atom": 0.65, "mean_states_per_eV_per_atom_in_ranges_from_the_fermi_level": {"−1.5 to 0 eV": 1.16, "−0.3 to 0 eV": 0.77, "0 to 0.3 eV": 0.77, "0 to 1.5 eV": 1.13}, "shares_at_the_fermi_level_percent": {"Mo 4d": 36, "Cr 3d": 28, "Co 3d": 28, "the rest": 7}, "states_at_the_fermi_level_per_eV_per_atom_of_its_element": {"Mo 4d": 0.71, "Cr 3d": 0.56, "Co 3d": 0.55}}, "structure": {"cell": {"a": 4.615, "b": 4.839, "c": 6.707}, "sites": [["Mo", "4e", 0, 0.25, 0.6253], ["Cr", "4c", 0.25, 0.25, 0.25], ["Co", "4a", 0, 0, 0]], "relaxed_in": "r²SCAN", "starting_structure": "a calculated one from the Alexandria database"}, "ground_state": {"method": "r²SCAN", "program": "our DFT code", "energy_above_hull_meV_per_atom": 171, "magnetic_order": "antiferromagnetic"}, "notes_on_the_results": {"notes": ["Within 1.5 eV of the Fermi level the density of states, per eV and atom and averaged over about 0.1 eV, is highest (1.47) at −1.15 eV. Within 1.5 eV of the Fermi level it is lowest (0.65) at the Fermi level.", "The remaining notes are on the crystal's structure and ground state.", "In its magnetic order, a distortion strains the crystal by up to 0.3%, which is averaged out in the structure that is given."]}, "run_times": {"this_property": ["Our DFT code, r²SCAN single point with density of states (6 atoms, 891 k-points, 5,780-point k-mesh for the density of states, spin-polarised): 2.8 min on 16 vCPUs (AMD EPYC)."]}}